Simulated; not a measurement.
{"formula": "Cu3AmS3", "space_group": "P-31m", "property": "magnetic ground state among collinear orders", "method": {"name": "r²SCAN", "program": "dft", "known_error": "On compounds of Ce, Yb and the actinides in our tests, it told rightly whether a magnet has a net moment or is an antiferromagnet in 29 of 41, and gave moments to 30 of 43 that have no magnetic order."}, "notes": ["The moments are spins alone, and a site's is that within a sphere whose radius is about 0.4 of its atom's shortest bond.", "The values with spin–orbit coupling rest on a further run, with no atom moved and the spins started along c. All the others leave it out.", "The polarisation is averaged over about 0.1 eV.", "Nearly all the compounds of Am from which the hull is built are copies of like elements' compounds, so a missing competing phase is likelier than usual.", "A partly filled 5f shell has several states in r²SCAN, and a calculation can end in one that is up to 0.1 eV per atom above the lowest, with another gap and another ranking of the magnetic orders. In our tests against measurement, r²SCAN bound trivalent americium too weakly, by about 0.8 eV for each Am atom, and tetravalent by 0.4. So it can make americium divalent where it really isn't.", "The moments on americium are the spins alone, without the orbital moment. In trivalent americium, the usual kind, the orbital moment cancels the spin, so americium may really have no moment.", "The fillings of the 5f orbitals in these states weren't compared, so some of the difference between them may not be a coupling of the spins.", "r²SCAN can give a metal moments that are too large, or that the real one lacks, and can choose the wrong order."], "caution": "Some of these results are doubtful; see the notes after them.", "values": {"magnetic_order": "ferromagnetic", "kind_of_order_is_decided_in_this_method": true, "net_moment_μB_per_formula_unit": 6.0, "magnetisation_T": 0.55, "site_moments_μB": {"Cu": -0.08, "Am": 6.06, "S": -0.08}, "spin_polarisation_at_fermi_level_percent": 100, "whole_band_gap_of_the_insulating_spin_eV": 2.07, "with_spin_orbit": {"sizes_of_spin_moments_μB": {"Am": 5.82}, "net_spin_moment_μB_per_formula_unit": 5.85}, "without_it_on_the_same_k_points": {"sizes_of_spin_moments_μB": {"Am": 6.06}, "net_spin_moment_μB_per_formula_unit": 6.0}, "list_of_orders": [{"order": "parallel spins", "energy_meV_per_magnetic_atom": 0}, {"order": "spins opposed in none of the Am–Am pairs at 3.85 Å and half at 6.55 Å", "energy_meV_per_magnetic_atom": 16.2}, {"order": "spins opposed in 1/3 of the Am–Am pairs at 3.85 Å and none at 6.55 Å", "energy_meV_per_magnetic_atom": 36}, {"order": "spins opposed in none of the Am–Am pairs at 3.85 Å and all at 6.55 Å", "energy_meV_per_magnetic_atom": 39}, {"order": "spins opposed in all of the Am–Am pairs at 3.85 Å and none at 6.55 Å", "energy_meV_per_magnetic_atom": 124}]}, "structure": {"cell": {"a": 6.671, "c": 6.553}, "sites": [["Cu", "6k", 0.3373, 0, 0.3739], ["Am", "2c", "1/3", "2/3", 0], ["S", "6k", 0.3321, 0, 0.738]], "relaxed_in": "r²SCAN", "starting_structure": "a guess, made by putting other elements into another crystal's structure, with its cell estimated from like compounds, by learned potentials and a fit to DFT's volumes"}, "ground_state": {"method": "r²SCAN", "program": "dft", "energy_above_hull_meV_per_atom": 0}, "notes_on_the_results": {"notes": ["By their coarse meshes of k-points, the list's energies can be several meV off.", "This is the lowest state found from 13 collinear starts. The list's distances and energies, per Am, are from rougher runs with fewer k-points, on the structure relaxed from parallel spins. With the two compared states relaxed and with the full k-points, the best other state of short period (spins opposed in 1/3 of the pairs at 3.85 Å and none at 6.55 Å) lies 32 meV per Am higher. An order that turns over less often, as with two layers up and two down, or unevenly, as with one spin in four, lies closer to parallel spins, at +17.1 meV per Am with the full k-points, but isn't counted as the best other state. The list leaves out further states, from +50 up.", "It is a half-metal, with its gap in the minority spin. r²SCAN puts the filled 5f levels of americium too high and the empty ones too low, which can close a gap, and then makes its magnetic order and spin polarisation unreliable."]}}